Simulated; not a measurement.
{"formula": "Na2CdGe2Se6", "space_group": "Cc", "property": "the band gap in LAK, TASK, mTASK or HLE17, semilocal stand-ins for a hybrid", "method": {"name": "a meta-GGA made for gaps, starting from the crystal as relaxed in r²SCAN+rVV10", "program": "VASP 6.6.1", "settings": {"functional": "TASK"}, "run_in": "TASK", "in_general": "Each meta-GGA is self-consistent on the ground state's structure and magnetic order, without spin–orbit coupling. Against measured gaps, our mean signed errors for s–p semiconductors and for insulators over 4.5 eV were: TASK +0.1 and −0.5 eV, mTASK +0.4 and +0.5, LAK −0.2 and −2.4, HLE17 −0.3 and −1.7, and r²SCAN −0.6 and −2.5. All were low for oxides with empty d shells, and TASK averaged −0.7 in oxides and fluorides. VASP gives the levels, and our own scripts find the band edges. Any check in GPAW calls Libxc through a wrapper of our own for LAK and HLE17, and makes some of its PAW files afresh."}, "structure": {"cell": {"a": 7.542, "b": 13.22, "c": 12.11, "beta": 98.49}, "sites": [["Na", "4a", 0, 0.0042, 0], ["Na", "4a", 0.1095, 0.3009, 0.633], ["Cd", "4a", 0.1692, 0.2515, 0.2906], ["Ge", "4a", 0.0483, 0.3599, 0.0106], ["Ge", "4a", 0.3589, 0.0228, 0.7623], ["Se", "4a", 0.0892, 0.0581, 0.2732], ["Se", "4a", 0.1279, 0.4333, 0.8438], ["Se", "4a", 0.3158, 0.3449, 0.1322], ["Se", "4a", 0.3433, 0.1884, 0.8182], ["Se", "4a", 0.3755, 0.2865, 0.4835], ["Se", "4a", 0.3898, 0.0034, 0.0697]], "relaxed_in": "r²SCAN+rVV10", "starting_structure": "a measured one from the Crystallography Open Database"}, "values": {"band_gap_in_TASK_in_eV": 2.5, "excess_of_the_least_direct_gap_over_the_band_gap_in_TASK_in_eV": 0.01}, "notes_on_the_results": {"notes": ["Band gap in TASK, by VASP, on the structure that r²SCAN+rVV10 gave: 2.50 eV, indirect, from Γ to a point near k = (0.07, 0, −0.29). At their nearest, the two edges' k-points lie 0.16 Å⁻¹ apart. The least direct gap is 2.51 eV, at Γ. Here k is in the reciprocal axes of the conventional cell.", "Band gap in r²SCAN+rVV10 itself, by our DFT code in the ground state: 1.91 eV, direct, at Γ."]}, "run_times": {"this_calculation": ["VASP, TASK ground state and band-edge search (22 atoms, 18 k-points): 20 min on 16 vCPUs (AMD EPYC)."]}}